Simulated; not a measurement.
{"formula": "ZnSnAs2", "space_group": "I-42d", "property": "shifts of the vibrations at Γ with pressure", "method": {"name": "harmonic modes at Γ, from force constants by displacements in r²SCAN+rVV10, in cells with 1% less and more volume, with the shape and atoms relaxed", "program": "The DFT code, with our own scripts for the modes and their slopes", "known_error": "In our tests on 14 insulators without moments, half of 62 measured slopes, all under 10 cm⁻¹ per GPa, were met within 0.4, and nine in ten within 1.1."}, "notes": ["A Grüneisen parameter is −d ln ν/d ln V, and a slope is that times the frequency over the bulk modulus, both at zero pressure and 0 K.", "In our tests, two codes' Grüneisen parameters differed by up to 0.15 for lines above 170 cm⁻¹, and mostly by up to 0.4 for those from 90 to 150, and none under 90 was compared. For a line near 90 cm⁻¹ that pressure softens fast, they were −5.9 and −4.4.", "Polar modes are taken at their transverse frequencies.", "The values leave out spin–orbit coupling.", "The remaining notes are on the crystal's structure and ground state.", "The ground state's two gaps alone don't show whether spin–orbit coupling has inverted the bands.", "With spin–orbit coupling a gap in r²SCAN+rVV10 is usually too narrow, unless the bands are inverted, so it needn't be nearer the real one than the gap without."], "caution": "The crystal's structure or ground state is in some doubt; see the notes after the results.", "values": {"highest_mode_slope_cm-1_per_GPa": 6.6, "highest_mode_gruneisen_parameter": 1.78, "least_gruneisen_parameter_of_modes_from_50_cm-1": -1.7, "modes": [{"frequency_cm-1": 63, "symmetry": "E", "allowed_in": "Raman and infrared", "gruneisen_parameter": -1.7, "slope_cm-1_per_GPa": -1.6, "kinetic_energy_and_motion": "As 37%, Sn 33%, Zn 30%"}, {"frequency_cm-1": 81, "symmetry": "B2", "allowed_in": "Raman and infrared", "gruneisen_parameter": -0.2, "slope_cm-1_per_GPa": -0.2, "kinetic_energy_and_motion": "Zn 38%, Sn 31%, As 31%"}, {"frequency_cm-1": 86, "symmetry": "B1", "allowed_in": "Raman", "gruneisen_parameter": -0.1, "slope_cm-1_per_GPa": -0.1, "kinetic_energy_and_motion": "Sn 38%, Zn 32%, As 30%"}, {"frequency_cm-1": 91, "symmetry": "E", "allowed_in": "Raman and infrared", "gruneisen_parameter": -0.2, "slope_cm-1_per_GPa": -0.3, "kinetic_energy_and_motion": "As 37%, Sn 33%, Zn 30%"}, {"frequency_cm-1": 167, "symmetry": "E", "allowed_in": "Raman and infrared", "gruneisen_parameter": 1.4, "slope_cm-1_per_GPa": 3.7, "kinetic_energy_and_motion": "Zn 67%, Sn 32%"}, {"frequency_cm-1": 186, "symmetry": "A2", "allowed_in": "neither Raman nor infrared", "gruneisen_parameter": 1.35, "slope_cm-1_per_GPa": 3.9, "kinetic_energy_and_motion": "As 100%"}, {"frequency_cm-1": 187, "symmetry": "A1", "allowed_in": "Raman", "gruneisen_parameter": 1.3, "slope_cm-1_per_GPa": 3.7, "kinetic_energy_and_motion": "As 100%"}, {"frequency_cm-1": 193, "symmetry": "B1", "allowed_in": "Raman", "gruneisen_parameter": 1.17, "slope_cm-1_per_GPa": 3.5, "kinetic_energy_and_motion": "Sn 50%, Zn 50%"}, {"frequency_cm-1": 205, "symmetry": "A2", "allowed_in": "neither Raman nor infrared", "gruneisen_parameter": 1.27, "slope_cm-1_per_GPa": 4.0, "kinetic_energy_and_motion": "As 100%"}, {"frequency_cm-1": 226, "symmetry": "E", "allowed_in": "Raman and infrared", "gruneisen_parameter": 1.82, "slope_cm-1_per_GPa": 6.3, "kinetic_energy_and_motion": "As 61%, Zn 26%; stretches Zn–As"}, {"frequency_cm-1": 227, "symmetry": "E", "allowed_in": "Raman and infrared", "gruneisen_parameter": 1.62, "slope_cm-1_per_GPa": 5.7, "kinetic_energy_and_motion": "As 64%, Sn 23%; stretches Sn–As"}, {"frequency_cm-1": 231, "symmetry": "B2", "allowed_in": "Raman and infrared", "gruneisen_parameter": 1.16, "slope_cm-1_per_GPa": 4.1, "kinetic_energy_and_motion": "As 62%, Sn 32%; stretches Sn–As"}, {"frequency_cm-1": 232, "symmetry": "E", "allowed_in": "Raman and infrared", "gruneisen_parameter": 1.25, "slope_cm-1_per_GPa": 4.5, "kinetic_energy_and_motion": "As 56%, Sn 30%; stretches Sn–As"}, {"frequency_cm-1": 238, "symmetry": "B1", "allowed_in": "Raman", "gruneisen_parameter": 1.6, "slope_cm-1_per_GPa": 5.8, "kinetic_energy_and_motion": "As 70%, Zn 18%; stretches Zn–As and Sn–As"}, {"frequency_cm-1": 242, "symmetry": "B2", "allowed_in": "Raman and infrared", "gruneisen_parameter": 1.78, "slope_cm-1_per_GPa": 6.6, "kinetic_energy_and_motion": "As 62%, Zn 37%; stretches Zn–As"}], "bulk_modulus_GPa": 65, "percent_change_of_axes_for_1_percent_of_volume": {"a": 0.34, "c": 0.32}}, "structure": {"cell": {"a": 5.838, "c": 11.718}, "sites": [["Zn", "4a", 0, 0, 0], ["Sn", "4b", 0, 0, 0.5], ["As", "8d", 0.2261, 0.25, 0.125]], "relaxed_in": "r²SCAN+rVV10", "starting_structure": "a measured one from the Crystallography Open Database"}, "ground_state": {"method": "r²SCAN+rVV10", "program": "dft", "energy_above_hull_meV_per_atom": 0, "magnetic_order": "none"}, "notes_on_the_results": {"notes": ["A separate calculation of its harmonic spectrum, by frozen waves, found no imaginary mode at its own wavevectors.", "The remaining notes are on the crystal's structure and ground state.", "In r²SCAN+rVV10, a gap as narrow as this crystal's is often half the real one, or less."]}, "run_times": {"this_property": ["r²SCAN+rVV10 relaxation in a fixed cell, 5 runs (8 atoms, 200 k-points): from 6 s (1 step) to 9 s (3 steps) on 16 vCPUs (AMD EPYC), summing to 38 s.", "r²SCAN+rVV10 finite-difference Γ-point phonons with their ground state, 3 runs (8 atoms, 200 k-points): 55 to 64 s each on 16 vCPUs (AMD EPYC), summing to 2.9 min.", "Together these used 57 vCPU-minutes."]}}